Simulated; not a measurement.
{"formula": "Co2CuAl3", "space_group": "P4/mmm", "property": "magnetic ordering temperature, exchange couplings and magnons", "method": {"name": "r²SCAN linear response, with a classical Monte Carlo", "program": "The DFT code and UppASD 6.0.2"}, "notes": ["The spins are turned slightly, with all the electrons free to relax, and the energy is mapped on E = −Σ J e·e over pairs of unit vectors, so a positive J favours parallel spins.", "The Curie–Weiss temperature is much rougher than an ordering temperature, and can have the wrong sign where couplings compete.", "A coupling's neighbours are the number of such pairs that an atom of its first site has, on average.", "The remaining notes are on the crystal's structure and ground state.", "r²SCAN puts the magnetic metals Cr, Fe and Co too low in energy beside many of their compounds, so one that has been made can seem unstable, most of all where that element is among its competing phases.", "r²SCAN can give a metal moments that are too large, or that the real one lacks, and can choose the wrong order."], "caution": "Some of these results are doubtful; see the notes after them.", "structure": {"cell": {"a": 2.848, "c": 8.803}, "sites": [["Co", "2g", 0, 0, 0.337], ["Cu", "1a", 0, 0, 0], ["Al", "1d", 0.5, 0.5, 0.5], ["Al", "2h", 0.5, 0.5, 0.1797]], "relaxed_in": "r²SCAN", "starting_structure": "a calculated one from the Alexandria database"}, "values": {"neel_temperature_K": 152, "mean_field_temperature_K": 238, "curie_weiss_temperature_K": 39, "model_keeps_the_order": true, "magnon_bandwidth_meV": 430, "fastest_magnon_speed_km_per_s": 110, "slowest_magnon_speed_km_per_s": 46, "mean_spins_with_what_they_induce_μB": {"Co": 0.53}, "chief_couplings": [{"pair": "Co–Co", "distance_Å": 2.85, "neighbours": 4, "spins": "half opposed", "J_meV": 11.7}, {"pair": "Co–Co", "distance_Å": 2.87, "neighbours": 1, "spins": "parallel", "J_meV": 12.3}, {"pair": "Co–Co", "distance_Å": 4.03, "neighbours": 4, "spins": "opposed", "J_meV": -6.3}, {"pair": "Co–Co", "distance_Å": 4.04, "neighbours": 4, "spins": "half opposed", "J_meV": -5.1}, {"pair": "Co–Co", "distance_Å": 5.7, "neighbours": 2, "spins": "parallel", "J_meV": 6.3}, {"pair": "Co–Co", "distance_Å": 5.7, "neighbours": 2, "spins": "parallel", "J_meV": 4.3}, {"pair": "Co–Co", "distance_Å": 6.37, "neighbours": 10, "spins": "40% opposed", "J_meV": -0.9}, {"pair": "Co–Co", "distance_Å": 6.37, "neighbours": 2, "spins": "parallel", "J_meV": -0.3}, {"pair": "Co–Co", "distance_Å": 6.58, "neighbours": 2, "spins": "opposed", "J_meV": -2.0}, {"pair": "Co–Co", "distance_Å": 6.58, "neighbours": 2, "spins": "parallel", "J_meV": -0.6}, {"pair": "Co–Co", "distance_Å": 14.74, "neighbours": 1, "spins": "parallel", "J_meV": -1.2}]}, "ground_state": {"method": "r²SCAN", "program": "dft", "energy_above_hull_meV_per_atom": 7, "magnetic_order": "antiferromagnetic"}, "notes_on_the_results": {"notes": ["With all its spins parallel, the crystal lies 6.1 meV per spin above this order in r²SCAN, which is far less than in the model. So its spins don't follow the model, and none of these values can be relied on.", "In this calculation it is a metal.", "All of one atom's couplings add up to: Co +66.6 meV. In such a sum each counts as positive where it favours this order. The model fades them out between 12 and 24 Å, and each sum is of the faded ones, though the chief couplings are given whole. Pairs that the crystal's symmetry relates have different couplings in this order, which no Heisenberg model on a rigid lattice would give. One cause may be that the order strains the cell, so that the pairs' lengths differ from those listed by up to 0.05 Å. The couplings are therefore averaged for all but the magnons, and then add up to: Co +61.6 meV. In the model, parallel spins lie 26 meV per spin above this order, with the structure held.", "This order isn't quite stable in the model, but cooling it in UppASD finds nothing that is lower by a thousandth of its energy.", "In one direction its order has next to no stiffness, since its layers or chains are hardly coupled or since couplings cancel, and a lone layer or chain of such spins never quite orders. So the Monte Carlo's figure is only an estimate: the temperature at which the order spreads across the finite sample that was simulated, or across one of its layers. Whether and where the real crystal orders would depend on its anisotropy and on quantum fluctuations, which are left out. Couplings that oppose this order cancel 49% of those that favour it. The Monte Carlo's figure is sensitive to errors in that share.", "The magnons are from linear spin-wave theory without anisotropy. The higher magnons would be broadened by the electrons' spin flips. The model holds these small moments at a fixed size, so its magnons may be far off.", "The response is on a k-mesh of 576 points, with a smearing of 0.1 eV.", "Moments this small change their size as they turn, which the model leaves out, so the temperatures may be wrong by a factor of two or more.", "A metal's distant couplings converge slowly. In our test on 142 metals of up to 16 atoms, by the force theorem, a k-mesh 1.5 times as fine, with the couplings faded out by 36 Å, changed the mean-field temperature by a median 1%. It changed those stiffnesses and magnon speeds that we would give as values by a median 3%, and one in ten by over 14%, and it reversed the order's stability against small turns in 9 of the metals.", "The remaining notes are on the crystal's structure and ground state.", "In its magnetic order, a distortion strains the crystal by up to 0.9%, which is averaged out in the structure that is given."]}, "run_times": {"this_property": ["r²SCAN single point (12 atoms, 112 k-points, spin-polarised, light settings): 11 s on 4 vCPUs (AMD EPYC).", "r²SCAN single point with exchange couplings (12 atoms, 576 k-points, spin-polarised): 6.4 min on 8 vCPUs (Intel Xeon).", "UppASD, classical Heisenberg Monte Carlo temperature scan with the model's ground state and spin waves (4 spins and 3,252 couplings per cell, supercells of some thousands of spins): 9.3 min on 4 vCPUs (Intel Xeon).", "Together these used 89 vCPU-minutes."]}}